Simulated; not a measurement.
{"property": "XPS core-level shifts at a defect", "host": "rock-salt MgO", "formula": "MgO", "space_group": "Fm-3m", "defect": "Pt on a site of Mg", "symbol": "Pt_Mg(+2)", "charge": 2, "series": ["Core-level shifts of the host's atoms around a guest on a site of Mg in rock-salt MgO"], "method": "Every value is calculated by DFT, and not measured, in the plane-wave PAW program VASP 6.6.1. The cell has 160 sites, on a lattice from r²SCAN in our DFT code, with one mean-value k-point, a cutoff of 410 eV and the PAW files Mg_GW, O and Pt. The start is the lowest state of this charge in an earlier search of many sites, shapes and spins, in r²SCAN and HSE06. Its relaxation is in the meta-GGA r²SCAN, as a closed shell. That state's bonds, charges and core levels are used to choose at most three atoms, within 5.5 Å of the defect. On that structure, r²SCAN, the screened hybrid HSE06 and the GGA PBEsol give each one's binding energy as the difference of two total energies (ΔSCF), without and with a whole core hole. Its electron leaves the cell, the valence electrons relax, and the atoms and the other core electrons are held. The hole has no spin, and there is no spin–orbit coupling. Such an energy holds a constant of the PAW file, so only its shift is given, from a reference in the same supercell. Our own code aligns each cell with the perfect one by its far atoms' core levels, and takes out the potential of a charged defect's images, as Kumagai and Oba's point charges (Phys. Rev. B 89, 195205) in the crystal's calculated static permittivity. Bader charges are from critic2, with the smooth valence density summed in the whole density's basins, so they can differ from all-electron ones. The warm-ups start from neutral atoms' density, which in a charged cell draws a harmless warning from VASP's mixer (BRMIX).", "definitions": "A positive shift is to a higher binding energy. It's that between two peaks of one sample, with one Fermi level, in the limit of few defects. A defect that moves the Fermi level also moves all the peaks together, which isn't counted. A charged defect's own potential is counted, with no screening by free carriers or by a nearby defect of the other sign. The initial-state part is from the Kohn–Sham core level in the ground state, and the screening part is the rest, which is negative where the electrons screen the hole better than at the reference. The final state is the one that an SCF with a closed shell reached, and there are no satellites, widths or intensities. Few atoms lie beside a dilute defect, so a shift doesn't show that its peak could be seen. A small v is a vacancy.", "lab_check": "This method missed its lab check, whose mark was a mean miss of 25%. On 36 shifts of a host's atom with one or two known bonds changed, r²SCAN's mean miss was 0.63 eV, or 56% of the measured shifts' mean size (59% in HSE06 and 52% in PBEsol). Of the 34 that were measured at 0.3 eV or more, it gave 33 the right sign and 1 almost no shift, but it gave the smaller shift of Si–H in silicon the wrong sign. All are lines of O, C, Si, Ge or As, so no metal's line was checked, and none was measured at a lone defect in a bulk crystal. They are of the same bond at a surface, at an interface or in a film, where its strain, screening and charge differ. Our shift was too large in 13 of the 14 where our defect was charged (mostly O–H), and too small in 15 of the 22 where it was neutral. On 6 shifts between two forms of a guest, mostly in heavily doped or implanted samples, r²SCAN's mean miss was 2.55 eV (89%), with every sign right. Most of that miss is from two shifts in SiO₂ between forms of opposite charge, which it made about 2.5 times too large.", "known_error": "In our tests in r²SCAN, a cell about twice as large moved 35 shifts at 16 charged defects by a mean 0.02 eV (1.5% of their mean size) and at most 0.08, and 12 shifts at 6 neutral ones by a mean 0.04 eV (6%) and at most 0.15, at a deep defect in silicon. A cutoff of 600 eV with harder PAW files for the light elements moved 20 shifts by a mean 0.01 eV (0.7%). Like atoms' core levels in the perfect cells differ by up to 0.04 eV, and mostly by under 0.01, so a shift of under 0.1 eV means little. Searching 47 defects again, with three times the random moves, found a state that was over 0.1 eV lower at 5 of their 154 stable charges (3%), all in oxides.", "notes": ["Pt's own line isn't given, as this defect is the reference for Pt's other forms in this crystal.", "In our test on one pair of gas molecules, the frozen core of this PAW file for Mg made the Mg 2p shift 13% larger than all-electron ΔSCF's in PySCF."], "lines": [{"line": "O 1s", "atom": "O2", "which": "the O whose bonds the defect changes most, or one of several such, which is on or near a site of its own, 2.0 Å from the nearest part of the defect", "neighbours_in_r²SCAN": "1 Pt at 2.05 Å and 5 Mg at 2.14 to 2.23 Å", "Bader_charge_in_r²SCAN_e": -1.38, "against": "the line of O in the perfect crystal", "note": "With the hole the far atoms feel only part of the charge that they do of a hole in the perfect crystal (72% in PBEsol). So some charge may have fallen towards that hole, or another final state may lie close by, and this shift is less sure.", "shift_eV": {"r²SCAN": 1.68, "HSE06": 1.75, "PBEsol": 1.66}, "agreement_between_methods": "The three methods agree on the sign. They span 0.09 eV, or 5% of their mean size.", "parts_in_r²SCAN_eV": {"initial_state": 2.27, "screening": -0.59}, "alignment_and_images_included_in_r²SCAN_eV": 0.79, "reference_sites_in_r²SCAN": [{"neighbours": "6 Mg at 2.10 Å", "Bader_charge_e": -1.67}]}, {"line": "Mg 2p", "atom": "Mg8", "which": "of the Mg at and around the defect, the one with the largest initial-state shift, which is on or near a site of its own, 3.0 Å from the nearest part of the defect", "neighbours_in_r²SCAN": "6 O at 2.05 to 2.14 Å", "Bader_charge_in_r²SCAN_e": 1.67, "against": "the line of Mg in the perfect crystal", "shift_eV": {"r²SCAN": 0.81, "HSE06": 0.83, "PBEsol": 0.79}, "agreement_between_methods": "The three methods agree on the sign. They span 0.04 eV, or 5% of their mean size.", "parts_in_r²SCAN_eV": {"initial_state": 0.84, "screening": -0.03}, "alignment_and_images_included_in_r²SCAN_eV": 0.77, "reference_sites_in_r²SCAN": [{"neighbours": "6 O at 2.10 Å", "Bader_charge_e": 1.67}]}], "structure_in_r²SCAN": {"shape": "One Pt lies on a 6-fold site of Mg, with 6 O at 2.05 Å.", "largest_force_eV_per_Å": 0.02, "nearest_and_most_shifted_atoms": {"columns": "atom, x, y and z (Å from the defect's middle), Bader charge (e), and initial-state shift (eV; Mg 2p and O 1s) from its own site in the perfect crystal, or for one of the defect's own atoms from its reference", "rows": ["Pt1 0.000 0.000 0.000 +1.37 –", "O2 0.000 0.000 -2.046 -1.38 +2.27", "O3 2.047 0.000 0.001 -1.38 +2.27", "O4 -2.047 0.000 0.000 -1.38 +2.27", "O5 0.000 2.047 0.000 -1.38 +2.27", "O6 0.000 0.000 2.047 -1.38 +2.27", "O7 0.000 -2.047 0.000 -1.38 +2.27", "Mg8 2.142 0.000 -2.142 +1.67 +0.84", "Mg9 -2.142 0.000 -2.141 +1.67 +0.84", "Mg10 2.142 0.000 2.142 +1.67 +0.84", "Mg11 -2.142 0.000 2.142 +1.67 +0.84", "Mg12 0.000 -2.144 -2.143 +1.67 +0.84", "Mg13 2.143 -2.143 0.001 +1.67 +0.84", "Mg14 -2.143 -2.144 0.000 +1.67 +0.84", "Mg15 0.000 2.144 -2.143 +1.67 +0.84", "Mg16 0.000 -2.144 2.143 +1.67 +0.84"]}, "primitive_cell_Å": ["2.1019 -2.1019 0.0000", "-2.1019 0.0000 -2.1019", "2.1019 2.1019 0.0000"], "supercell_matrix": [[1, 4, 5], [-1, -2, 3], [3, -2, -1]], "nearest_image_Å": 12.6}, "run_times": ["r²SCAN relaxation in VASP, with core levels and a triplet's single point (160 atoms): 584 s on 16 vCPUs (AMD EPYC).", "r²SCAN relaxation of the perfect cell in VASP, with core levels and Bader charges (160 atoms): 262 s on 16 vCPUs (AMD EPYC).", "r²SCAN single point in VASP, and its Bader charges in critic2, 2 runs (160 atoms): 154 to 300 s each on 16 vCPUs (AMD EPYC).", "r²SCAN single points without a core hole and with each, in VASP, from a semilocal warm-up, 3 runs (160 atoms): 244 to 715 s each on 16 vCPUs (AMD EPYC).", "HSE06 single point without a core hole, in VASP, from a semilocal warm-up, 2 runs (160 atoms): 462 to 602 s each on 16 vCPUs (AMD EPYC).", "HSE06 single point with a core hole, in VASP, from a semilocal warm-up, 4 runs (160 atoms): 528 to 730 s each on 16 vCPUs (AMD EPYC, Intel Xeon).", "PBEsol single points without a core hole and with each, in VASP, from a semilocal warm-up, 3 runs (160 atoms): 115 to 294 s each on 16 vCPUs (AMD EPYC, Intel Xeon).", "PBEsol single point without a core hole, in VASP, from a semilocal warm-up (160 atoms): 59 s on 16 vCPUs (AMD EPYC)."]}